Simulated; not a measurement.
{"formula": "KPaUO6", "space_group": "Imma", "property": "orbital make-up of the electronic states", "method": {"name": "r²SCAN, with Löwdin's projections of the states", "program": "our DFT code", "known_error": "In our tests on 61 crystals, our DFT code and VASP agreed within 0.05 eV on a centre and 1 point on a share nine times in ten, but another choice of orbitals often changes a share by 10 to 60% of itself, and typically moves a centre by 0.1 eV, or by 0.3 for an early metal's d and 0.7 for a metal's p."}, "notes": ["Our DFT code projects the states on free atoms' orbitals, made orthogonal by Löwdin's method, and our own script averages over energy, so counts and shares are approximate.", "A shell's centre is the mean energy of the middle 80% of its filled states, over all its element's atoms, and its marks are the means around their 10% and 90% points. Its count includes its share of the bonds, so a formally empty shell has one too.", "What a shell has below the lowest energy that is counted, as in the 2s bands of N, O and F, is left out, so its count can be short.", "Energies are from the valence-band top, and states are counted down to −12 eV, or −17 for K 3p. A shell may have gaps between its marks, so its centre is a mean and needn't be a level. Weight in a distant band can pull a mark far out, and the centre too.", "In reality the 5f states of Pa and U are much changed by spin–orbit coupling and by correlation, which are left out, so their figures are only a rough guide.", "The shares of the highest filled and the lowest empty state are means over any states that are degenerate with them. Those within 0.3 eV can differ, since a flatter band nearby can outweigh that state.", "The rest of the states lies in shells that aren't named, such as most elements' outer s, or in no orbital, as between the atoms. Most metals' empty p shells aren't projected on, so their neighbours' counts and shares take in part of that weight.", "The d shells of Pa and U are wide enough to take in part of the neighbours' states, so their weight in the filled states can be too high.", "The remaining notes are on the crystal's structure and ground state.", "Few compounds of Pa have been made, so a missing competing phase is likelier than usual.", "Where empty 5f levels set the gap, that in r²SCAN can be far narrower than a hybrid functional's, and we haven't tested it against measurement.", "With spin–orbit coupling a gap in r²SCAN is usually too narrow, so it needn't be nearer the real one than the gap without."], "structure": {"cell": {"a": 7.905, "b": 7.996, "c": 11.337}, "sites": [["K", "4e", 0, 0.25, 0.5702], ["Pa", "4c", 0.25, 0.25, 0.25], ["U", "4a", 0, 0, 0], ["O", "4e", 0, 0.25, 0.323], ["O", "4e", 0, 0.25, 0.9423], ["O", "16j", 0.1872, 0.0572, 0.1205]], "relaxed_in": "r²SCAN", "starting_structure": "a calculated one from the Alexandria database"}, "values": {"filled_shells": {"K 3p": {"electrons_per_atom": 6.0, "centre_eV": -12.86, "lower_mark_eV": -12.9, "upper_mark_eV": -12.8}, "Pa 6d": {"electrons_per_atom": 1.5, "centre_eV": -2.9, "lower_mark_eV": -3.8, "upper_mark_eV": -1.6}, "Pa 5f": {"electrons_per_atom": 1.5, "centre_eV": -1.64, "lower_mark_eV": -2.8, "upper_mark_eV": -0.4}, "U 6d": {"electrons_per_atom": 1.6, "centre_eV": -3.05, "lower_mark_eV": -3.9, "upper_mark_eV": -1.9}, "U 5f": {"electrons_per_atom": 2.4, "centre_eV": -1.8, "lower_mark_eV": -2.8, "upper_mark_eV": -0.5}, "O 2p": {"electrons_per_atom": 4.6, "centre_eV": -1.92, "lower_mark_eV": -3.5, "upper_mark_eV": -0.4}}, "shares_within_0.3_eV_of_the_valence_band_top_percent": {"O 2p": 83, "U 5f": 6, "Pa 5f": 4, "the rest": 7}, "shares_within_0.3_eV_of_the_conduction_band_bottom_percent": {"U 5f": 99}, "shares_of_the_highest_filled_state_percent": {"O 2p": 74, "Pa 5f": 9, "U 5f": 7, "the rest": 9}, "shares_of_the_lowest_empty_state_percent": {"U 5f": 98, "Pa 5f": 2}}, "ground_state": {"method": "r²SCAN", "program": "our DFT code", "energy_above_hull_meV_per_atom": 99, "magnetic_order": "none"}, "notes_on_the_results": {"notes": ["The highest energy at which K 3p holds most of the states is −12.73 eV, with no empty range between that and the next filled states."]}, "run_times": {"this_property": ["Our DFT code, r²SCAN single point with density of states (18 atoms, 5×5×5 k-mesh, 10×10×10 k-mesh for the density of states): 60 s on 16 vCPUs (Intel Xeon)."]}}